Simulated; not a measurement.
{"property": "migration barrier of a dopant or an impurity", "host": "WS2", "host_structure": "bulk 2H", "guest": "Hf", "defect": "interstitial Hf", "charge": 0, "unpaired_electrons": 0, "choice_of_charge": "A rough first look in r²SCAN tried the charges +4, +3, +2, +1 and 0. This one was taken as the lowest of those over part of the gap. It needn't be the stable one at a given Fermi level.", "definition": "The highest point of the lowest path that was found on which the guest can travel without end in at least one direction, counted from the defect's lowest form (a form is a relaxed local minimum), at a fixed charge and spin. As for diffusion in equilibrium, the path needn't pass through that form, though a guest that starts there has to get out of it first. The guest may take a host atom's site while that atom stays beside it (within 3.3 Å for the lowest form, unless the path has a lower one, and about 4.7 Å on the way, or 0.3 Å more in the larger cell). It leaves out the energy to form the defect, and any trapping at others.", "method": "Plane-wave PAW DFT in our DFT code, on the host's measured lattice (Schutte et al., 1987, doi:10.1016/0022-4596(87)90057-0), with the supercell fixed and all atoms free, but for one far atom in each layer, whose two coordinates along the layer were fixed to keep the layers in register. Forms were relaxed from many starts and joined by climbing-image elastic bands, in r²SCAN at 420 eV, in 72 sites with one mean-value k-point. The search then went on from its low forms and hops in 192 sites with one mean-value k-point. In all it took 460 relaxations and 402 bands in r²SCAN. r²SCAN's barrier is from single points on the deciding structures, at 520 eV with 2×2×2 k-points. HSE06's adds to each of those the change from r²SCAN to HSE06 in the 72-site cell, where both relaxed the forms and the bands. HSE06 had no search of its own. The barrier has no spin polarisation. Single points at 420 eV, with the searches' k-points, then tested the lowest form and the highest saddle against r²SCAN's triplet and, if that lay under 2.5 eV above, against a start with opposite spins. Warnings about magnetism can come from those. There is no zero-point, thermal, spin–orbit or added dispersion term.", "known_errors": "Against measured barriers of interstitials, r²SCAN missed 13 in covalent semiconductors, mostly silicon, by 0.11 eV on average (at worst 0.75 too low); 5 of H, Li and He in TiO₂, SnO₂ and In₂O₃ by 0.42 eV on average (at worst 1.15 too low); and 10 loosely measured ones, most in nitrides, by 0.43 eV on average (at worst 1.15 too low). HSE06 did about as well. None was of a halogen or in HfO₂, ZrO₂ or Al₂O₃, and a measured barrier can include trapping or be along a harder direction. The search can miss a lower form or path. A second one, with other random starts and twice the effort, moved 3 of 97 barriers by over 0.1 eV. VASP, on the same structures, came within 0.02 eV of 18 r²SCAN barriers of closed-shell defects in hosts with a gap, on average, and 0.11 at worst.", "doubts": ["Some of these results are doubtful; see the notes after them."], "migration_barrier_eV": {"r2SCAN": 0.77, "HSE06": 0.83}, "r2SCAN_barrier_is_for_travel": "within the (0 0 1) plane", "directions": {"about": "These are r²SCAN's as relaxed, and those by extent count from form A. Directions and planes are in the conventional cell, and stand for their equivalents, which together may span more dimensions than one path does. All but the lowest had a lighter search, and so are upper bounds.", "r2SCAN_barriers_by_extent_of_travel_eV": {"within the (0 0 1) plane": 0.76, "in all three dimensions": 1.93}, "if_it_never_rests_on_a_host_site": {"r2SCAN_barrier_eV": 0.62, "from_a_form_whose_r2SCAN_energy_is_eV": 0.15, "which_is": "Hf between the sites. Nearest to the guest are 3 S at 2.28 to 2.33 Å and 3 S at 2.72 to 2.74 Å."}}, "path": {"about": "Structures and energies here are r²SCAN's as relaxed, before the final single points, and energies count from form A. A letter stands for all of a form's copies by symmetry, and a hop may be taken either way. Up to five of the lowest forms are listed, with those on the path. Other atoms than those named may lie well off their sites.", "forms": {"A": {"r2SCAN_energy_eV": 0.0, "is": "Hf 0.3 Å from a site of W, with a displaced W atom 3.0 Å from it. Nearest to the guest are 6 S at 2.44 to 2.55 Å and 1 W at 3.00 Å."}, "B": {"r2SCAN_energy_eV": 0.15, "is": "Hf between the sites. Nearest to the guest are 3 S at 2.28 to 2.33 Å and 3 S at 2.72 to 2.74 Å."}, "C": {"r2SCAN_energy_eV": 0.2, "is": "Hf on a site of W, with a displaced W atom 2.8 Å from it. Nearest to the guest are 6 S at 2.43 to 2.72 Å and 1 W at 2.82 Å."}, "D": {"r2SCAN_energy_eV": 0.23, "is": "Hf between the sites. Nearest to the guest are 6 S at 2.45 to 2.47 Å."}, "E": {"r2SCAN_energy_eV": 0.35, "is": "Hf on a site of W, with a displaced W atom 3.2 Å from it. Nearest to the guest are 6 S at 2.51 to 2.62 Å."}}, "hops": [{"hop": 1, "between": ["B", "B"], "largest_moves": "Hf by 3.1 Å", "r2SCAN_energies_along_it_eV": [0.17, 0.28, 0.38, 0.51, 0.76, 0.55, 0.4, 0.29, 0.22, 0.15], "is_the_highest": true, "its_moments_or_occupations_change_on_the_way": true}], "a_sequence_of_hops_that_repeats": [1], "at_the_highest_saddle": "Nearest to the guest are 4 S at 2.27 to 2.44 Å and 1 W at 2.76 Å.", "r2SCAN_top_of_the_lowest_path_found_that_passes_through_A_as_relaxed_eV": 1.93}, "other_spins_with_energies_over_this_lowest_form": [{"unpaired_electrons": 2, "lowest_form_eV": {"r2SCAN": 0.09, "HSE06": 0.08}, "top_of_its_path_eV": {"r2SCAN": 0.64, "HSE06": 0.69}}, {"unpaired_electrons": 4, "lowest_form_eV": {"r2SCAN": 0.09, "HSE06": -0.04}, "top_of_its_path_eV": {"r2SCAN": 1.15, "HSE06": 1.33}}], "r2SCAN_as_relaxed_by_sites_in_the_supercell_eV": {"72": 0.7, "192": 0.76, "72, for the larger cell's form and saddle": 0.72}, "structures": {"about": "The cells are the host's measured ones. The atoms are those within 4.5 Å of the guest, in Å from it, as r²SCAN relaxed them. The saddle needn't lie beside the lowest form.", "space_group": "P6_3/mmc (194)", "conventional_cell_ang": [[3.153, 0.0, 0.0], [-1.577, 2.731, 0.0], [0.0, 0.0, 12.323]], "supercell_ang": [[12.612, 0.0, 0.0], [-6.306, 10.922, 0.0], [0.0, 0.0, 24.646]], "lowest_form": ["Hf 0.00 0.00 0.00", "S 1.71 0.99 1.42", "S -1.72 0.99 1.42", "S 0.00 -1.98 1.42", "S 1.62 0.93 -1.74", "S -1.61 0.93 -1.75", "S 0.00 -1.86 -1.75", "W 0.00 0.00 -3.00", "W -1.62 -2.76 -0.24", "W -3.20 -0.02 -0.24", "W 1.61 -2.76 -0.24", "W -1.58 2.78 -0.24", "W 3.20 -0.02 -0.23", "W 1.58 2.78 -0.23", "S 0.00 3.67 1.32", "S 3.18 -1.84 1.32", "S -3.18 -1.84 1.32", "S 0.00 3.63 -1.82", "S 3.15 -1.82 -1.83", "S -3.15 -1.82 -1.83", "S 0.00 0.00 4.28"], "highest_saddle": ["Hf 0.00 0.00 0.00", "S 1.88 1.09 -0.65", "S -0.46 -2.13 -1.02", "S -2.08 0.67 -1.02", "S -0.62 -0.35 2.33", "W -0.56 -0.32 -2.68", "S 2.57 -0.33 2.14", "S 1.00 2.40 2.14", "S 2.70 -2.07 -1.00", "S -0.45 3.37 -0.99", "W 1.19 2.50 -2.51", "W 2.76 -0.22 -2.51", "S 1.01 -3.03 2.15", "S -2.12 2.40 2.15", "W 1.04 0.61 3.75", "W 1.13 -2.99 -2.59", "W -2.02 2.47 -2.59", "S 1.13 0.65 -4.04", "S -2.12 -3.04 2.16", "S -3.70 -0.31 2.16", "S -3.64 -2.10 -1.08", "W -0.56 -2.19 3.78", "W -2.18 0.62 3.78"]}, "notes_on_the_results": {"doubts": ["In r²SCAN a form with the displaced host atom further from the guest, or the host further rearranged, lies up to 0.2 eV below the lowest compact form. It isn't the zero here, so the barrier may be too low by that much, or the defect may break up before it travels.", "If the spin changes on the way, to 2 unpaired electrons, the barrier in r²SCAN could be as low as 0.64 eV. The crossing between the spins wasn't calculated.", "If the spin changes on the way, to 2 unpaired electrons, the barrier in HSE06 could be as low as 0.69 eV. The crossing between the spins wasn't calculated."]}, "warnings_in_any_run_including_those_set_aside": {"cutoff_below_recommended": "The cutoff of 420 eV is below the recommended 500 eV.", "lost_moment": "An atom or the cell lost its initial magnetic moment.", "changed_spin": "The magnetic moment of an atom or the cell changed by 0.6 Bohr magnetons between two SCF runs.", "changed_orbitals": "An atom's p, d or f electrons moved to other orbitals or atoms between two SCF runs.", "neb_end_point": "The last end point has a residual force of 0.0862 eV/Å, so the barrier from this end point is underestimated.", "barrier_in_doubt": "The path is highest at an end point, so it has no barrier, to the accuracy of force_tolerance.", "neb_electronic_states": "The barrier may be based on energies from two different electronic states.", "gap_may_close": "The band gap may be spurious or overestimated because this calculation uses exact exchange with too few k-points."}, "run_times": ["a first look at one charge, with several r²SCAN relaxations side by side, in our DFT code (73 atoms): 640 s on 16 vCPUs (AMD EPYC).", "a stretch of the search, which is many r²SCAN relaxations and elastic bands, in our DFT code, 23 runs (73 to 193 atoms): 873 to 7,557 s each on 16 vCPUs (AMD EPYC).", "r²SCAN single point, in our DFT code, 12 runs (73 atoms): 11 to 39 s each on 16 vCPUs (AMD EPYC).", "r²SCAN single point, at the higher cutoff and on the finer mesh, in our DFT code, 7 runs (193 atoms): 196 to 655 s each on 16 vCPUs (AMD EPYC, Intel Xeon).", "relaxations in r²SCAN and then in HSE06, in our DFT code, 4 runs (73 atoms): 116 to 316 s each on 16 vCPUs (AMD EPYC).", "elastic bands in r²SCAN and then in HSE06, with their ends' relaxations, in our DFT code, 3 runs (73 atoms): 1,334 to 2,672 s each on 16 vCPUs (AMD EPYC).", "HSE06 single point, in our DFT code, 3 runs (73 atoms): 73 to 170 s each on 16 vCPUs (AMD EPYC).", "r²SCAN single points that test a closed shell against spin-polarised states, in our DFT code (193 atoms): 790 s on 16 vCPUs (AMD EPYC).", "r²SCAN and HSE06 single points that test a closed shell against spin-polarised states, in our DFT code, 2 runs (73 atoms): 546 to 579 s each on 16 vCPUs (AMD EPYC).", "a stretch of the search, which is many r²SCAN relaxations and elastic bands, in our DFT code, 7 runs (193 atoms): 2,775 to 8,994 s each on 32 vCPUs (AMD EPYC, Intel Xeon).", "elastic bands in r²SCAN and then in HSE06, with their ends' relaxations, in our DFT code, 2 runs (73 atoms): 2,196 to 2,588 s each on 32 vCPUs (AMD EPYC)."]}